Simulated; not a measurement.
{"formula": "As2Te3", "space_group": "C2/m", "property": "Raman spectrum", "method": {"name": "harmonic modes at Γ, from force constants by displacements in r²SCAN+rVV10, and Born charges and Raman tensors by perturbation theory in r²SCAN, with Placzek's formula for a powder's areas at 532 nm and 300 K, off resonance", "program": "The DFT code, with our own scripts for the modes, their symmetries and their areas", "known_error": "In our tests on 40 insulators, half of 110 measured Raman lines were met within 1.4%, and nine in ten within 7%."}, "notes": ["Strongest means of largest area. Widths aren't calculated, and a narrow line may stand taller.", "Only a few kinds of bond are examined in naming a mode's motion, so it may also stretch others.", "The values leave out spin–orbit coupling.", "The remaining notes are on the crystal's structure and ground state.", "Without spin–orbit coupling, a narrow gap in r²SCAN+rVV10 of a compound of Sb, Te, Hg or Tl can be too wide as well as too narrow.", "With spin–orbit coupling a gap in r²SCAN+rVV10 is usually too narrow, so it needn't be nearer the real one than the gap without."], "caution": "Some of these results are doubtful; see the notes after them.", "structure": {"cell": {"a": 14.624, "b": 4.022, "c": 9.994, "beta": 94.77}, "sites": [["As", "4i", 0.1179, 0, 0.4386], ["As", "4i", 0.295, 0, 0.8586], ["Te", "4i", 0.1284, 0, 0.9681], ["Te", "4i", 0.2787, 0, 0.336], ["Te", "4i", 0.465, 0, 0.712]], "relaxed_in": "r²SCAN+rVV10", "starting_structure": "a measured one from the Crystallography Open Database"}, "values": {"lines_allowed_by_symmetry": 15, "strongest_line_cm-1": null, "strongest_line_percent_of_area": null, "strongest_line_efficiency_1e-9_per_cm_per_sr": null, "total_efficiency_1e-9_per_cm_per_sr": null, "lines": [{"frequency_cm-1": 41, "symmetry": "Ag", "area_percent_of_strongest": null, "kinetic_energy_and_motion": "Te 68%, As 32%"}, {"frequency_cm-1": 49, "symmetry": "Bg", "area_percent_of_strongest": null, "kinetic_energy_and_motion": "Te 57%, As 43%"}, {"frequency_cm-1": 49, "symmetry": "Ag", "area_percent_of_strongest": null, "kinetic_energy_and_motion": "Te 71%, As 29%"}, {"frequency_cm-1": 67, "symmetry": "Bg", "area_percent_of_strongest": null, "kinetic_energy_and_motion": "Te 82%, As 18%"}, {"frequency_cm-1": 69, "symmetry": "Ag", "area_percent_of_strongest": null, "kinetic_energy_and_motion": "Te 73%, As 27%"}, {"frequency_cm-1": 93, "symmetry": "Ag", "area_percent_of_strongest": null, "kinetic_energy_and_motion": "Te 85%"}, {"frequency_cm-1": 103, "symmetry": "Ag", "area_percent_of_strongest": null, "kinetic_energy_and_motion": "Te 75%, As 25%"}, {"frequency_cm-1": 107, "symmetry": "Bg", "area_percent_of_strongest": null, "kinetic_energy_and_motion": "As 75%, Te 25%; stretches As–Te"}, {"frequency_cm-1": 108, "symmetry": "Bg", "area_percent_of_strongest": null, "kinetic_energy_and_motion": "Te 93%"}, {"frequency_cm-1": 124, "symmetry": "Ag", "area_percent_of_strongest": null, "kinetic_energy_and_motion": "Te 73%, As 27%"}, {"frequency_cm-1": 132, "symmetry": "Ag", "area_percent_of_strongest": null, "kinetic_energy_and_motion": "Te 72%, As 28%; stretches As–Te"}, {"frequency_cm-1": 138, "symmetry": "Bg", "area_percent_of_strongest": null, "kinetic_energy_and_motion": "As 57%, Te 43%; stretches As–Te"}, {"frequency_cm-1": 180, "symmetry": "Ag", "area_percent_of_strongest": null, "kinetic_energy_and_motion": "As 63%, Te 37%; stretches As–Te"}, {"frequency_cm-1": 188, "symmetry": "Ag", "area_percent_of_strongest": null, "kinetic_energy_and_motion": "As 83%, Te 17%; stretches As–Te"}, {"frequency_cm-1": 203, "symmetry": "Ag", "area_percent_of_strongest": null, "kinetic_energy_and_motion": "As 72%, Te 28%; stretches As–Te"}], "optical_modes_by_where_symmetry_allows_them": {"Raman": "10Ag + 5Bg", "infrared": "4Au + 8Bu"}, "mean_electronic_permittivity": 29.61}, "ground_state": {"method": "r²SCAN+rVV10", "program": "dft", "energy_above_hull_meV_per_atom": 0, "magnetic_order": "none"}, "notes_on_the_results": {"notes": ["In r²SCAN+rVV10 the least direct gap is only 0.64 eV, under our limit of 0.7 eV, below which a response of third order depends strongly on the gap, and may not be converged. So the lines' areas are unsettled, and nothing that rests on them counts as a value.", "Its lines under 50 cm⁻¹ aren't counted among the strongest, in the shares or in the efficiencies. They lie close to the laser's own line, and their areas go nearly as the inverse square of an unsure frequency. As calculated, and in percent of the strongest line above 50 cm⁻¹, those areas are 9 at 41, 32 at 49 and 6 at 49 cm⁻¹.", "By the unsettled areas, the line of largest area above 50 cm⁻¹, at 138 cm⁻¹ and of symmetry Bg, has an efficiency of 1674669 × 10⁻⁹ per cm and steradian, and 55% of the area of all the lines above 50 cm⁻¹. Together, they have 3024060 × 10⁻⁹ per cm and steradian.", "In the vibration at 138 cm⁻¹, with the largest move of an atom taken as 0.1 Å, the first-order changes of length include −0.12 to +0.12 Å for As–Te (2.64 to 2.99 Å long, and changing most at 2.73).", "With a least direct gap of only 0.64 eV in r²SCAN+rVV10, the Raman strengths are rough, and in our test a gap of 1.2 eV gave ZnO the wrong strongest line. They grow fast as a gap narrows, so any error in the gap shows in them, and a laser of 2.33 eV that is near the real gap, or above it, gives other strengths, by resonance.", "A separate calculation of its harmonic spectrum, by frozen waves, found no imaginary mode at its own wavevectors."]}, "run_times": {"this_property": ["r²SCAN+rVV10 finite-difference Γ-point phonons with their ground state (10 atoms, 120 k-points): 1.8 min on 16 vCPUs (AMD EPYC).", "r²SCAN DFPT permittivity and Born charges with their ground state (10 atoms, 120 k-points, 1,120-point k-mesh for the density and further k-points of its own for the field's response): 10 s on one H100 GPU.", "r²SCAN DFPT Raman tensors and χ⁽²⁾ with their ground state (10 atoms, 108 k-points, 845-point k-mesh for the density and further k-points of its own for the field's response): 69 min on 16 vCPUs (AMD EPYC).", "Together these used 19 vCPU-hours and 10 s of an H100."]}}